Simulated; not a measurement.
{"formula": "CuAg8In2", "space_group": "C2/m", "property": "optical response and colour of a metal", "method": {"name": "r²SCAN", "program": "dft", "known_error": "In our tests on 21 metals, its reflectance near 633 nm missed the measured one by 4 percentage points in the median, but by 19 to 28 in copper, TiN and AuAl₂, and in an earlier test by 38 in VN."}, "notes": ["The spectrum is that of independent particles, without local fields or spin–orbit coupling. The free electrons' damping isn't calculated, but taken as 0.1 eV. The transitions between bands are smeared by 0.1 eV, and their lifetimes, which would smooth peaks and dips, are left out.", "A reflectance is a flat surface's at normal incidence, and the colour is that of its mirror reflection in daylight. They and ε are means over polarisations. The film is free-standing and has that mean ε, and the sunlight is AM1.5G. The sphere is far smaller than the wavelength, and a value for a range is a mean over photon energy.", "r²SCAN puts the filled d bands of Ag too high, so any transitions from them begin too low, in a true metal by some tenths of an eV.", "The lowest plasmon is taken as the first energy at which ε₁ rises through zero with an ε₂ under 2, or under 5 if that zero is sharp."], "values": {"unscreened_plasma_energy_of_free_electrons_eV": 7.44, "least_unscreened_plasma_energy_over_polarisations_eV": 7.1, "polarisation_of_plasmon_and_onset": "none, as they are those of the mean ε", "lowest_plasmon_eV": null, "interband_onset_eV": null, "reflectance_percent": {"450 nm": 67, "550 nm": 75, "633 nm": 79, "650 nm": 81}, "permittivity_at_633_nm": {"ε1": -16, "ε2": 9.1}, "interband_ε2": {"0.5 eV": 87, "0.75 eV": 44, "1 eV": 26, "1.25 eV": 14, "1.5 eV": 9.0, "2 eV": 8.5, "3 eV": 6.3, "5 eV": 3.2}, "plasmonic_quality_−ε1/ε2_at_633_nm": 1.7, "colour_CIELAB": {"L*": 89, "a*": 1, "b*": 6, "C*": 6}, "sunlight_absorbed_by_an_opaque_piece_percent": 18, "daylight_through_a_10_nm_film_percent": 35, "width_of_hyperbolic_range_eV": 0.0, "absorption_of_a_small_sphere_in_water_um2_per_um3": {"400 to 700 nm": 20, "700 to 1350 nm": 1.6}, "mean_interband_ε2_from_800_to_2500_nm": 31}, "structure": {"cell": {"a": 14.755, "b": 4.174, "c": 6.603, "beta": 107.1}, "sites": [["Cu", "2a", 0, 0, 0], ["Ag", "4i", 0.0872, 0, 0.4403], ["Ag", "4i", 0.1738, 0, 0.912], ["Ag", "4i", 0.3691, 0, 0.8261], ["Ag", "4i", 0.4577, 0, 0.2687], ["In", "4i", 0.2774, 0, 0.3509]], "relaxed_in": "r²SCAN", "starting_structure": "a calculated one from the Alexandria database"}, "ground_state": {"method": "r²SCAN", "program": "dft", "energy_above_hull_meV_per_atom": 56, "magnetic_order": "none"}, "notes_on_the_results": {"notes": ["The free electrons' plasma energy is 7.44 eV (7.6 along b, 7.6 perpendicular to the bc plane and 7.1 along c). The mean ε₁ first rises through zero at 7.92 eV, but with an ε₂ of 2.1 that is too damped to count as a plasmon. With such a loss a zero counts only if its width is under a fifth of its energy, and this one's width is more than that energy. The mean ε has no plasmon up to 22 eV.", "The mean ε₂ of the transitions between bands is already over 1 at 0.3 eV, the lowest energy that is looked at, so no onset is given.", "At 633 nm, depending on the polarisation, the reflectance runs from 78 to 80%, a contrast of 3 points by the unrounded values.", "The absorption of a small sphere of it in water has no strong, clear peak between 0.5 and 5 eV, but rises to 123 μm² per μm³ by 5 eV. The sphere's plasmon needs ε₁ near −3.5 and a small ε₂.", "From 7.61 eV to 8 eV, the highest that is looked at, ε₁ is negative for one polarisation and positive for another. But to count as hyperbolic it has to be larger in size than ε₂ in both, and no such range is 0.05 eV wide. Within that stretch it comes nearest at 7.95 eV, where ε is −0.09 + 2.1i at 16° from c and 0.09 + 2.0i at 33° from a."]}, "run_times": {"this_property": ["r²SCAN single point with independent-particle optics (11 atoms, 360 k-points, 180-point k-mesh for the optics, 158 bands, k·p interpolation between the k-points): 43 s on 16 vCPUs (AMD EPYC)."]}}